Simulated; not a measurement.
{"formula": "Ni8AlGe2", "space_group": "Immm", "property": "Bader charges", "method": {"name": "r²SCAN, with Bader's analysis of the density", "program": "our DFT code", "known_error": "In our tests on over 100 crystals, our DFT code's and VASP's mean charges of an element differed by 0.01 e in the median, and by about 0.3 e at most, in perchlorates, where our DFT code's match a calculation with all the electrons."}, "notes": ["Sites are numbered by element in the order of the structure's list, and are given only where an element's atoms differ by 0.05 e or more.", "A Bader charge is not an oxidation state: in a salt it's usually smaller, and in an alloy it also counts how the atoms share the space.", "Our own script averages the atoms' charges, and gives any maximum of the density on a bond between two like atoms of a non-metal or metalloid to those atoms.", "Electrons between the atoms, as in an electride, count as an atom's unless the density has a maximum there."], "structure": {"cell": {"a": 3.662, "b": 6.38, "c": 10.876}, "sites": [["Ni", "4g", 0, 0.2854, 0], ["Ni", "4i", 0, 0, 0.153], ["Ni", "8l", 0, 0.2325, 0.3364], ["Al", "2b", 0, 0.5, 0.5], ["Ge", "4j", 0.5, 0, 0.3208]], "relaxed_in": "r²SCAN", "starting_structure": "a calculated one from the Alexandria database"}, "values": {"mean_charges_e": {"Ni": -0.29, "Al": 2.01, "Ge": 0.13}, "charges_of_unlike_sites_e": {"Ni1": -0.25, "Ni2": -0.37, "Ni3": -0.26}, "mean_basin_volumes_Å3": {"Ni": 12.0, "Al": 5.2, "Ge": 12.7}}, "ground_state": {"method": "r²SCAN", "program": "our DFT code", "energy_above_hull_meV_per_atom": 48, "magnetic_order": "none"}, "run_times": {"this_property": ["Our DFT code, r²SCAN single point with Bader charges (11 atoms, 800 k-points): 66 s on 4 vCPUs (AMD EPYC)."]}}